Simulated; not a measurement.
{"formula": "Cu5AgAu6", "space_group": "Immm", "property": "electric field gradients and quadrupole couplings", "method": {"name": "r²SCAN", "program": "dft", "known_error": "These runs use's own PAW data, which differ from the ground state's."}, "notes": ["The gradients are for atoms at rest. Vzz is the tensor's principal value of largest size. A coupling is the size of eQVzz/h, for the isotope's tabulated quadrupole moment Q (Stone, IAEA, INDC(NDS)-0833, 2021). A site's number counts its element's sites in the structure's order.", "Spin–orbit coupling is left out, which can move the gradients at and beside Au. In our tests it moved some heavy elements' by next to nothing, and Bi's in Bi₂Se₃ by over half."], "caution": "Some of these results are doubtful; see the notes after them.", "values": {"sites": {"Cu1": {"Vzz_1e21_V_per_m2": -0.8, "asymmetry": 0.98, "isotope": "63Cu", "quadrupole_coupling_size_MHz": 4.24, "highest_NQR_line_MHz": 2.44}, "Cu2": {"Vzz_1e21_V_per_m2": -0.79, "asymmetry": 0.83, "isotope": "63Cu", "quadrupole_coupling_size_MHz": 4.23, "highest_NQR_line_MHz": 2.34}, "Cu3": {"Vzz_1e21_V_per_m2": -0.94, "asymmetry": 0.38, "isotope": "63Cu", "quadrupole_coupling_size_MHz": 5.01, "highest_NQR_line_MHz": 2.57}, "Ag": {"Vzz_1e21_V_per_m2": -2.3, "asymmetry": 0.11}, "Au1": {"Vzz_1e21_V_per_m2": 4.66, "asymmetry": 0.36, "Vzz_axis": "along b", "isotope": "197Au", "quadrupole_coupling_size_MHz": 61.6, "highest_NQR_line_MHz": 31.5}, "Au2": {"Vzz_1e21_V_per_m2": 6.35, "asymmetry": 0.12, "Vzz_axis": "along b", "isotope": "197Au", "quadrupole_coupling_size_MHz": 83.9, "highest_NQR_line_MHz": 42.1}}}, "structure": {"cell": {"a": 4.061, "b": 7.316, "c": 12.136}, "sites": [["Cu", "2a", 0, 0, 0], ["Cu", "4i", 0, 0, 0.3374], ["Cu", "4j", 0.5, 0, 0.1739], ["Ag", "2d", 0.5, 0, 0.5], ["Au", "4h", 0, 0.269, 0.5], ["Au", "8l", 0, 0.2385, 0.1693]], "relaxed_in": "r²SCAN", "starting_structure": "a calculated one from the Alexandria database"}, "ground_state": {"method": "r²SCAN", "program": "dft", "energy_above_hull_meV_per_atom": 16, "magnetic_order": "none"}, "notes_on_the_results": {"notes": ["At Au1, a coarser mesh of k-points changes the gradient by 11%.", "At Au2, a coarser mesh of k-points changes the gradient by 8%.", "By Löwdin's projections in the DFT code, Au1's d orbitals hold 9.77 electrons, and dxy + dx²−y² − (dxz + dyz)/2 − dz² is −0.01, with z along the axis of Vzz; Au2's d orbitals hold 9.76 electrons, and dxy + dx²−y² − (dxz + dyz)/2 − dz² is −0.01, with z along the axis of Vzz. These counts move charge from anions to cations, so they compare only between sites with like neighbours, and to about 0.03 electron. A positive imbalance makes Vzz more positive, but uneven p orbitals, which aren't counted, often outweigh it.", "The gradient at Au1 and Au2 is less sure than the known error says. Those of linear gold(I) were 11 to 38% too small, and those of square-planar gold(III) up to 1.9 mm/s off, most of all where the measured one is near zero.", "At Cu1, Cu2, Cu3 and Ag, a coarser mesh of k-points may change the gradient by up to a quarter, or by 0.04 × 10²¹ V/m² where it is small.", "Where the asymmetry is near 1, Vzz's sign and axis say little."]}, "run_times": {"this_property": ["r²SCAN single point with electric field gradients (12 atoms, 1,080 k-points): 87 s on 4 vCPUs (Intel Xeon).", "r²SCAN single point with electric field gradients on a coarser k-mesh as a check (12 atoms, 480 k-points): 48 s on 4 vCPUs (Intel Xeon).", "r²SCAN single point (12 atoms, 480 k-points): 42 s on 4 vCPUs (AMD EPYC).", "Together these used 12 vCPU-minutes."]}}